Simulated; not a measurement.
{"formula": "Zr4C2S", "space_group": "R-3m", "property": "magnetic moments under pressure", "method": {"name": "r²SCAN, from cells of slightly less and more volume with the shape and atoms relaxed, at 0 K", "program": "dft", "known_error": "In our tests of r²SCAN on three strongly magnetic metals, the net moment's fall with pressure was within 12% of the measured one in two of them, but three times too small in YFe₂, and in 29 crystals whose d ln m/d ln V was 1 or more, another meta-GGA found no magnetic order in half, and typically differed by a factor of two in the rest."}, "caution": "Some of these results are doubtful; see the notes after them.", "values": {"log_moment_slope_with_log_volume": null, "hydrostatic_bulk_modulus_GPa": 144}, "structure": {"cell": {"a": 3.397, "c": 34.382}, "sites": [["Zr", "6c", 0, 0, 0.1257], ["Zr", "6c", 0, 0, 0.2798], ["C", "6c", 0, 0, 0.4217], ["S", "3a", 0, 0, 0]], "relaxed_in": "r²SCAN", "starting_structure": "a calculated one from the Alexandria database"}, "ground_state": {"method": "r²SCAN", "program": "dft", "energy_above_hull_meV_per_atom": 42, "magnetic_order": "ferromagnetic", "kind_of_order_is_decided_in_this_method": false}, "notes_on_the_results": {"notes": ["With 2% less and more volume (steps of 0.02 in ln V), and the shape and atoms relaxed, in the same magnetic order, the pressure changes by +2.98 and −2.80 GPa, which is a bulk modulus of 144 GPa. Each 1% of volume changes a by 0.32% and c by 0.37%.", "The integral of the spin density's size, which is 0.06 μB per atom, changes by −9.31% when squeezed and by +3.19% when stretched. Those make no single slope, as where the spin state changes. The squeezed side alone gives a d ln m/d ln V of 4.65 and the stretched side 1.59, and neither counts as a result.", "Its elastic constants didn't settle whether the structure is mechanically stable, and these results are for it with its symmetry kept.", "The remaining notes are on the crystal's structure and ground state.", "The magnetic order is undecided, since a rougher run with opposed spins, which are slight within the atomic spheres, ended near or below parallel spins and wasn't followed up. DFT often gives a metal weak moments that the real one lacks, so this one's may not be real."]}, "run_times": {"this_property": ["r²SCAN relaxation in a fixed cell, 7 runs (7 atoms, 1,024 k-points, spin-polarised): from 9 s (3 steps) to 37 s (4 steps) on 16 vCPUs, summing to 2.2 min."]}}